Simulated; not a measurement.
{"formula": "CuMn2Se2S2", "space_group": "F-43m", "property": "relaxed structure and formation energy", "method": {"name": "r²SCAN", "program": "dft", "known_error": "On magnetic metals in our tests, it missed measured formation enthalpies by 0.08 eV per atom and volumes by 2% on average. Its competing phases and elements may have used any of our builds. Put on one zero, their energies agreed within 0.13 meV per atom in nine of ten, but about one magnetic run in fifty ended in another state."}, "notes": ["A learned potential took the relaxation's first steps, and DFT finished it. No distortion of lower symmetry was looked for, except any that an order of spins or orbitals brings, so the crystal may be unstable against one.", "The hull is built from a list of measured and predicted phases of these elements, in the same method. Most of those were relaxed by a learned potential and then loosely by DFT, which in a few left the potential's cell as it was.", "In our tests the cohesive energies of 22 transition metals missed by 0.4 eV per atom on average, and a compound carries its elements' errors in proportion.", "The states at the Fermi level are averaged over about 0.1 eV.", "A label such as Cu1 counts that element's sites, in the structure's order.", "Our list of phases has no other structure of this formula, so none was compared.", "Without a U, r²SCAN can turn an insulating sulfide or selenide with moments into a metal, as r²SCAN did GaV₄S₈ in our tests, though most such metals had no gap in HSE06 either.", "r²SCAN can give a metal moments that are too large, or that the real one lacks, and can choose the wrong order."], "caution": "Some of these results are doubtful; see the notes after them.", "structure": {"cell": {"a": 10.18}, "sites": [["Cu", "4a", 0, 0, 0], ["Cu", "4c", 0.25, 0.25, 0.25], ["Mn", "16e", 0.619, 0.619, 0.619], ["Se", "16e", 0.8677, 0.8677, 0.8677], ["S", "16e", 0.3814, 0.3814, 0.3814]], "relaxed_in": "r²SCAN", "before_relaxation": {"source": "a guess, made by putting other elements into another crystal's structure, and relaxing or resizing it with learned potentials", "space_group": "F-43m", "cell": {"a": 10.183}, "sites": [["Cu", "4a", 0, 0, 0], ["Cu", "4c", 0.25, 0.25, 0.25], ["Mn", "16e", 0.619, 0.619, 0.619], ["Se", "16e", 0.868, 0.868, 0.868], ["S", "16e", 0.3813, 0.3813, 0.3813]]}}, "values": {"formation_energy_eV_per_atom": -0.711, "energy_above_hull_meV_per_atom": 8, "cohesive_energy_eV_per_atom": 3.76, "band_gap_eV": 0.0, "states_at_fermi_level_per_eV_per_atom": 0.36, "unenhanced_sommerfeld_coefficient_mJ_per_K2_per_mol_of_atoms": 0.86, "density_g_per_cm3": 4.98, "volume_Å3_per_atom": 18.84, "magnetic_order": "ferromagnetic", "kind_of_order_is_decided_in_this_method": true, "net_moment_μB_per_formula_unit": 7.0, "dimensions_of_bonding": 3, "is_polar": false, "nearest_neighbours_Å": {"Cu–S": 2.32, "Cu–Se": 2.33, "Mn–S": 2.42}, "neighbours": {"Cu1": "4 Se at 2.33 Å [CuSe₄ tetrahedron]", "Cu2": "4 S at 2.32 Å [CuS₄ tetrahedron]", "Mn": "3 S at 2.42 Å and 3 Se at 2.54 Å [MnS₃Se₃ octahedron, angles 84 to 93°]", "Se": "1 Cu at 2.33 Å and 3 Mn at 2.54 Å", "S": "1 Cu at 2.32 Å and 3 Mn at 2.42 Å"}, "shortest_distances_of_other_pairs_Å": {"Mn–Mn": 3.43}, "lowest_mixture_of_other_formulas": [{"formula": "CuMn2S4", "space_group": "Fd-3m", "share_of_atoms": 0.5, "formation_energy_eV_per_atom": -0.788, "structure_is_by_analogy": true}, {"formula": "CuMn2Se4", "space_group": "Fd-3m", "share_of_atoms": 0.5, "formation_energy_eV_per_atom": -0.651, "structure_is_by_analogy": true}], "energy_above_that_mixture_meV_per_atom": 8}, "notes_on_the_results": {"notes": ["Through its 4 Se, Cu1 shares corners with 12 Mn. Through its 4 S, Cu2 shares corners with 12 Mn. Through its 3 Se and 3 S, Mn shares edges with 6 Mn, and corners with 6 Cu.", "The formation energy is relative to fcc Cu, antiferromagnetic δ-Mn (lower in r²SCAN than its usual form), trigonal Se and orthorhombic S₈.", "The relaxed crystal is itself among the listed phases, one built by analogy with a form of CuCr₂Se₂S₂.", "The Mn ions lie on a symmetry axis and, by a rough count from the net moment, may have their d level partly filled, and no run started from a Jahn–Teller distortion that alternates from ion to ion. So r²SCAN could have missed a gap that needs such a distortion, or an order of the orbitals or charges."]}, "run_times": {"relaxation_and_ground_state": ["The learned potential PET-OMat, first guess at the structure, which DFT may not use (14 atoms): 11 s on 4 vCPUs (AMD EPYC).", "r²SCAN single point, 3 runs (14 atoms, spin-polarised): from 23 s (6×6×6 k-mesh, light settings) to 36 s (7×7×7 k-mesh) on 4 vCPUs (AMD EPYC), summing to 83 s.", "r²SCAN single point, 7 runs (spin-polarised): from 18 s (14 atoms, 8×8×8 k-mesh) to 47 s (28 atoms, 256 k-points) on 16 vCPUs, summing to 3.9 min.", "r²SCAN relaxation, 3 runs (spin-polarised): from 23 s (14 atoms, 6×6×6 k-mesh, 6 steps) to 58 s (28 atoms, 72 k-points, 5 steps) on 16 vCPUs (AMD EPYC), summing to 2.3 min.", "r²SCAN single point with band energies, 2 runs (14 atoms, 8×8×8 k-mesh, spin-polarised): 16 s (bands at 2 k-points) and 28 s (bands at 47 k-points) on 16 vCPUs (AMD EPYC).", "Together these used 2.0 vCPU-hours."]}}